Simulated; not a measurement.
{"formula": "SnS2", "space_group": "P6_3mc", "property": "point defect", "of": {"defect": "Nb on Sn's site"}, "method": {"name": "DD-RSH-CAM supercell at one k-point, with the atoms held where r²SCAN+rVV10 left them after a search in PBEsol, and corrected for its size, with a higher spin's energy counted from its closed shell's by a second code", "program": "VASP 6.6.1, with our DFT code for the band gap and the permittivities, our DFT code for the energy of a higher spin against its closed shell, and pydefect 0.10.1 for the correction", "known_error": "Seventeen donors' levels were 0.19 eV from measured ones on average, but the six deeper than 0.1 eV were 0.4 off and the worst 1.7. None of those checks against measurement had a state whose energy was counted from its closed shell's by a second code, as one is here."}, "notes": ["Charges from +1 to −3 were calculated, in a supercell of 54 atoms whose images lie 11.0 Å apart. There, at one mean-value k-point, away from Γ, VASP relaxed 16 defect structures with PBEsol, and then, with r²SCAN+rVV10, the best at each charge that the defect held. A relaxation stops, often at its first step in the second functional, once it is predicted to gain under 4 meV more in the first or 8 meV in the second, and that gain is counted. One that runs out of steps may have up to 50 meV left. The size correction (after Kumagai and Oba) uses a static permittivity of 5.5 to 16.8 by axis.", "VASP then ran DD-RSH-CAM on three of the defect's structures and on the perfect cell, with the atoms held. Those are the states that were stable in r²SCAN or might become so, and the hybrid hasn't tested any other charge. The valence-band top is the perfect cell's highest level, moved by r²SCAN's step from its k-point to the true top, and the gap of 2.5 eV is DD-RSH-CAM's by our DFT code. These values leave out spin–orbit coupling, which hardly changes the ground state's gap. DD-RSH-CAM's share of exact exchange falls from 100% at short range to 15% at long range, which is the inverse of the crystal's electronic permittivity, and is half way between at 0.4 Å.", "Where Nb has a partly filled d or f shell, its levels are less sure, since its structures and spins are r²SCAN's, and a hybrid too can misplace such a shell.", "The remaining notes are on the crystal's structure and ground state.", "The gap in r²SCAN+rVV10 is typically 20 to 30% too narrow, by our tests."], "structure": {"cell": {"a": 3.661, "c": 11.943}, "sites": [["Sn", "2b", "1/3", "2/3", 0], ["S", "2a", 0, 0, 0.1227], ["S", "2b", "1/3", "2/3", 0.3774]], "relaxed_in": "r²SCAN+rVV10", "starting_structure": "a calculated one from the Materials Project"}, "values": {"host_band_gap_eV": 2.53, "stable_charges": [1, 0, -1], "transition_levels": [{"charges": "+1/0", "above_valence_band_eV": 1.25, "below_conduction_band_eV": 1.28}, {"charges": "0/-1", "above_valence_band_eV": 2.0, "below_conduction_band_eV": 0.53}]}, "ground_state": {"method": "r²SCAN+rVV10", "program": "our DFT code", "energy_above_hull_meV_per_atom": 0, "magnetic_order": "none"}, "notes_on_the_results": {"notes": ["As the Fermi level rises through the gap, the defect's charge goes from +1 to 0, then −1. (+1/0) lies 1.25 eV above the valence-band top and 1.28 eV below the conduction-band bottom. (0/−1) lies 2.00 eV above the valence-band top and 0.53 eV below the conduction-band bottom.", "At a charge of +1, it has 6 S at 2.35 to 2.71 Å, where Sn had 6 S at 2.57 Å, and lies 0.6 Å off the site. At a charge of 0, with one unpaired electron and 68% of the atoms' spin on one Nb, it has 6 S at 2.39 to 2.67 Å, where Sn had 6 S at 2.57 Å, and lies 0.4 Å off the site. At a charge of −1, with two unpaired electrons and 65% of the atoms' spin on one Nb, it has 6 S at 2.50 to 2.56 Å, where Sn had 6 S at 2.57 Å.", "Where a closed shell's last filled and first empty orbitals lay close in energy and were at least partly localised, our DFT code relaxed it in r²SCAN+rVV10 both without spin and as a triplet. For the charge of −1, where they lay 0.35 eV apart, the triplet was then relaxed in VASP too, and there it lies 0.17 eV lower than the closed shell, and so takes its place. Our DFT code then ran DD-RSH-CAM on both spins, each held at its own structure in r²SCAN+rVV10. The higher spin's energy is VASP's for the closed shell plus our DFT code's difference, and its atoms' spins are our DFT code's, by Hirshfeld's partition. In DD-RSH-CAM the triplet at −1 is 0.42 eV lower than the closed shell, and takes its place. No state with opposed spins and no net moment was sought.", "Each charge's spin was chosen in PBEsol, unless a triplet was run as above, and at a k-point that splits degenerate levels, so a higher one may be the true one. Only the nearest neighbours are listed, so longer bonds may be left out."]}, "run_times": {"this_property": ["Our DFT code, r²SCAN DFPT permittivity and Born charges with their ground state (6 atoms, 192 k-points, further k-points of its own for the field's response): 1.7 min on 4 vCPUs (Intel Xeon).", "Our DFT code, RPA@r²SCAN dielectric matrix at one q-point with its ground state (6 atoms, 9 k-points, 1,244 empty bands, 150 eV screening cutoff): 24 s on 16 vCPUs (AMD EPYC).", "Our DFT code, DD-RSH-CAM single point (6 atoms, 98 k-points): 20 s on 16 vCPUs (AMD EPYC).", "Our DFT code, DD-RSH-CAM's screened stand-in single point with band energies (6 atoms, 98 k-points, bands at 4 k-points): 39 s on 16 vCPUs (AMD EPYC).", "Our DFT code, r²SCAN single point, 2 runs (6 atoms): 9 s (98 k-points) and 13 s (400 k-points) on 4 vCPUs (Intel Xeon).", "Our DFT code, r²SCAN single point with band energies, 4 runs (6 atoms): from 7 s (192 k-points, bands at 4 k-points) to 19 s (98 k-points, bands at 64 k-points) on 4 vCPUs, summing to 45 s.", "Our DFT code, HSE06 single point with band energies (6 atoms, 98 k-points, bands at 4 k-points): 38 s on 16 vCPUs (AMD EPYC).", "Our DFT code, r²SCAN DFPT Γ-point phonons, permittivity and Born charges with their ground state (6 atoms, 192 k-points, further k-points of its own for the field's response): 18 s on 16 vCPUs (AMD EPYC).", "pydefect, finite-size charge corrections, 22 runs: 2 to 3 s each on 4 vCPUs, summing to 54 s.", "Our DFT code, r²SCAN+rVV10 relaxation of a supercell's atoms, to compare its spins, 2 runs (54 atoms, 1 k-point): 1.9 min (5 steps) and 8.0 min (spin-polarised, 9 steps) on 4 vCPUs (Intel Xeon).", "Our DFT code, DD-RSH-CAM single point of a supercell, to compare its spins, 2 runs (54 atoms, 1 k-point): 1.8 min and 7.6 min (spin-polarised) on 4 vCPUs (Intel Xeon).", "Its runs, timed or not, include those on the perfect crystal, and the semilocal search for the defect's structures."]}}